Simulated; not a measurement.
{"formula": "TaW", "space_group": "Cmmm", "property": "surface energy and work function", "of": {"face": "(0 0 1)", "terminations": ["W, with Ta at 2.26 Å beneath it as cut", "Ta, with W at 2.26 Å beneath it as cut"]}, "method": {"name": "r²SCAN on a slab", "program": "dft", "known_error": "In our r²SCAN tests, work functions were 0.2 eV too low on average and up to 0.7 (37 faces of 16 crystals), and five elements' mean surface energies within 21% of measurement; compounds' are untested."}, "notes": ["The surface stress is rough: in our test on one face of a metal, it went from 0.8 to 1.9 N/m with the mesh and the thickness.", "The cut breaks 53.8 Ta–W (2.78 to 3.23 Å) bonds per nm², for the two new faces together.", "The slab's two sides differ, so its energy and stress are their means, and any pair of numbers is in the order of the terminations.", "The slab is bare and stoichiometric. A learned potential (PET-OMat) chose its cut and starting positions, from which r²SCAN relaxed it, with its middle held. A reconstruction may have been missed, and no other thickness was tried.", "The values leave out spin–orbit coupling."], "structure": {"cell": {"a": 3.226, "b": 4.607, "c": 4.518}, "sites": [["Ta", "2a", 0, 0, 0], ["W", "2c", 0.5, 0, 0.5]], "relaxed_in": "r²SCAN", "starting_structure": "a calculated one from the Materials Project", "slab": {"atoms": 6, "thickness_A": 13.6, "surface_cell": {"a": 2.81, "b": 2.81, "gamma": 110.0}}}, "values": {"mean_surface_energy_J_per_m2": 3.1, "work_function_eV": [4.86, 4.8], "mean_tensile_surface_stress_averaged_over_directions_N_per_m": 4.6, "outer_atoms_move_out_from_slab_middle_A": [{"W": -0.06}, {"Ta": -0.05}]}, "ground_state": {"method": "r²SCAN", "program": "dft", "energy_above_hull_meV_per_atom": 46, "magnetic_order": "none"}, "notes_on_the_results": {"notes": ["The remaining notes are on the crystal's structure and ground state.", "The crystal lies 46 meV per atom above another structure of this formula, one from OQMD in space group Imma."]}, "run_times": {"this_property": ["The learned potential PET-OMat, first guess at the structure, which DFT may not use (2 atoms): 7 s on 4 vCPUs (Intel Xeon).", "The learned potential PET-OMat, screening and relaxations of candidate slabs, 3 runs (at most 112 atoms): from 19 s (1 face) to 57 s (12 faces) on 16 vCPUs (AMD EPYC), summing to 1.7 min.", "r²SCAN relaxation in a fixed cell, 3 runs (cell with vacuum): from 40 s (6 atoms, 169 k-points, 4 steps) to 1.9 min (14 atoms, 96 k-points, 6 steps) on 4 vCPUs, summing to 3.5 min.", "r²SCAN relaxation in a fixed cell (12 atoms, 104 k-points, cell with vacuum, 6 steps): 21 s on 16 vCPUs (AMD EPYC).", "r²SCAN single point, 7 runs: from 11 s (2 atoms, 6,000 k-points) to 1.9 min (24 atoms, 120 k-points, cell with vacuum) on 4 vCPUs, summing to 4.5 min.", "r²SCAN single point (12 atoms, 240 k-points, cell with vacuum): 20 s on 16 vCPUs (AMD EPYC).", "Together these used 70 vCPU-minutes.", "These runs were for 4 cuts of its faces together."]}}